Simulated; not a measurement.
{"formula": "NaCa2ReO6", "space_group": "P2_1/c", "property": "effective masses", "method": {"name": "r²SCAN without spin–orbit coupling or phonons, as the bare bands' conductivity masses, averaged over each edge's carriers at 300 K", "program": "The DFT code and BoltzTraP2 26.3.1", "known_error": "We have no test on bands as narrow as its holes', whose masses depend strongly on the functional, and whose real carriers often hop as small polarons, while in our tests the electrons' masses of 12 semiconductors were 8% off HSE06's."}, "notes": ["A carrier's mass is the harmonic mean over directions.", "The distance to the next band is the least at one k-point, among the states within 0.1 eV of the edge.", "Spin–orbit coupling on its heavy atoms can change the masses markedly.", "Coordinates of k are in the reciprocal axes of the conventional cell.", "The remaining notes are on the crystal's structure and ground state.", "The gap in r²SCAN is typically 20 to 30% too narrow, by our tests."], "caution": "Some of these results are doubtful; see the notes after them.", "values": {"electron_mass_mₑ": 1.9, "electron_masses_by_direction_mₑ": {"along b": 1.6, "at 10° from a": 1.6, "at 10° from the normal to the ab plane": 2.8}, "electron_density_of_states_mass_mₑ": 1.8, "effective_density_of_conduction_states_at_300_K_per_cm3": 5.8e+19, "conduction_bottom_at": "Γ", "distance_to_the_next_conduction_band_eV": 0.15, "hole_mass_mₑ": 21, "hole_masses_by_direction_mₑ": {"along b": 15, "at 14° from the normal to the bc plane": 26, "at 14° from c": 27}, "hole_density_of_states_mass_mₑ": 29, "effective_density_of_valence_states_at_300_K_per_cm3": 4e+21, "valence_top_at": "near k = (0.5, 0.25, 0)", "distance_to_the_next_valence_band_eV": 0.0}, "structure": {"cell": {"a": 5.45, "b": 5.799, "c": 9.473, "beta": 123.9}, "sites": [["Na", "2a", 0, 0, 0], ["Ca", "4e", 0.221, 0.0671, 0.7419], ["Re", "2d", 0.5, 0, 0.5], ["O", "4e", 0.1705, 0.1712, 0.4518], ["O", "4e", 0.2669, 0.7311, 0.4255], ["O", "4e", 0.3981, 0.0559, 0.2785]], "relaxed_in": "r²SCAN", "starting_structure": "a calculated one from the Alexandria database"}, "ground_state": {"method": "r²SCAN", "program": "dft", "energy_above_hull_meV_per_atom": 0, "magnetic_order": "none"}, "notes_on_the_results": {"notes": ["HSE06 puts the valence top at zone-boundary point k = (0, 0.5, 0), so the holes' masses may differ from these."]}, "run_times": {"this_property": ["r²SCAN single point with band energies, 4 runs (20 atoms, 36 k-points): from 6 s (bands at 74 k-points) to 34 s (bands at 298 k-points) on 16 vCPUs, summing to 80 s.", "r²SCAN single point with band energies, 2 runs (20 atoms, 36 k-points): 13 s (bands at 1 k-point) and 24 s (bands at 24 k-points) on 4 vCPUs (Intel Xeon).", "BoltzTraP2, band interpolation and Boltzmann transport (20 atoms, 12 bands, 356 irreducible k-points): 12 s on 4 vCPUs (AMD EPYC).", "Together these used 25 vCPU-minutes."]}}